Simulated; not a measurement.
{"formula": "C5H11NO", "space_group": "P2_1/c", "property": "band gap", "method": {"name": "HSE06, without phonons or spin–orbit coupling, but for the values that name the coupling", "program": "dft", "known_error": "In our tests on crystals of molecules or rare-gas atoms, HSE06's gap was 2 to 4.6 eV narrower than our G₀W₀'s and 3.8 narrower than one measured band gap, though 0.3 above one edge of absorption."}, "notes": ["HSE06's band edges were sought on its k-mesh, at points where the ground state's bands lie at or near their edges, and where its own levels pointed to a narrower gap. So a place that symmetry doesn't fix is usually taken from those bands, and is only rough.", "Coordinates of k are in the reciprocal axes of the conventional cell."], "caution": "The crystal's structure or ground state is in some doubt; see the notes after the results.", "structure": {"cell": {"a": 10.807, "b": 5.643, "c": 9.674, "beta": 104.69}, "sites": [["C", "4e", 0.1023, 0.0159, 0.3433], ["C", "4e", 0.1428, 0.2033, 0.4591], ["C", "4e", 0.2466, 0.1321, 0.934], ["C", "4e", 0.2898, 0.5427, 0.5561], ["C", "4e", 0.3822, 0.7289, 0.5311], ["H", "4e", 0.0269, 0.5969, 0.8638], ["H", "4e", 0.0658, 0.0971, 0.2384], ["H", "4e", 0.0594, 0.1903, 0.9657], ["H", "4e", 0.1829, 0.5966, 0.8371], ["H", "4e", 0.177, 0.1171, 0.5634], ["H", "4e", 0.2105, 0.0355, 0.8336], ["H", "4e", 0.2069, 0.6365, 0.5759], ["H", "4e", 0.3287, 0.2358, 0.9214], ["H", "4e", 0.3334, 0.0504, 0.1561], ["H", "4e", 0.4058, 0.6372, 0.2335], ["H", "4e", 0.4856, 0.4849, 0.1215], ["O", "4e", 0.4119, 0.7561, 0.9151], ["N", "4e", 0.4274, 0.6197, 0.1375]], "relaxed_in": "r²SCAN+rVV10", "starting_structure": "a measured one from the Crystallography Open Database"}, "values": {"band_gap_eV": 6.82, "gap_type": "indirect", "valence_top_at": "zone-boundary point k = (0.5, 0, 0)", "conduction_bottom_at": "near k = (0.37, 0.27, −0.47)", "least_direct_gap_eV": 6.85, "least_direct_gap_at": "near k = (0.4, 0.22, −0.29)", "band_gap_with_spin_orbit_eV": 6.82}, "ground_state": {"method": "r²SCAN+rVV10", "program": "dft", "energy_above_hull_meV_per_atom": 50, "band_gap_eV": 5.51, "magnetic_order": "none"}, "notes_on_the_results": {"notes": ["Spin–orbit coupling doesn't change the gap in r²SCAN on this structure, and so is taken not to change HSE06's.", "The remaining notes are on the crystal's structure and ground state.", "Its volume ends 7% smaller than in the measured structure from which it began. The calculation leaves out thermal and zero-point expansion.", "Learned potentials relaxed some other structures of this formula and put them higher, and DFT didn't calculate them, so one may still be lower."]}, "run_times": {"this_property": ["HSE06 single point with band energies (72 atoms, 12 k-points, bands at 9 k-points): 42 s on 16 vCPUs (Intel Xeon).", "r²SCAN single point, 2 runs (72 atoms): 7 s (16 k-points) and 10 s (72 k-points) on 16 vCPUs.", "r²SCAN single point with band energies, 2 runs (72 atoms, 16 k-points): 32 s (bands at 61 k-points) and 34 s (bands at 56 k-points) on 16 vCPUs (Intel Xeon).", "r²SCAN+SOC single point with band energies (72 atoms, 16 k-points, with a search for the band edges over many further k-points): 31 s on 16 vCPUs (Intel Xeon).", "Together these used 42 vCPU-minutes.", "Of these, the runs added for a study of the band edges with spin–orbit coupling (methods run: r²SCAN, r²SCAN+SOC) used 30 vCPU-minutes.", "A calculation may also rest on runs that weren't added for it."]}}